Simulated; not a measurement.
{"formula": "ZnCr5Se8", "space_group": "F-43m", "property": "Bader charges", "method": {"name": "r²SCAN, with Bader's analysis of the density", "program": "our DFT code", "known_error": "In our tests on over 100 crystals, our DFT code's and VASP's mean charges of an element differed by 0.01 e in the median, and by about 0.3 e at most, in perchlorates, where our DFT code's match a calculation with all the electrons."}, "notes": ["Sites are numbered by element in the order of the structure's list, and are given only where an element's atoms differ by 0.05 e or more.", "A Bader charge is not an oxidation state: in a salt it's usually smaller, and in an alloy it also counts how the atoms share the space.", "Our own script averages the atoms' charges, and gives any maximum of the density on a bond between two like atoms of a non-metal or metalloid to those atoms.", "Electrons between the atoms, as in an electride, count as an atom's unless the density has a maximum there.", "The remaining notes are on the crystal's structure and ground state.", "Without a U, r²SCAN can turn an insulating sulfide or selenide with moments into a metal, as r²SCAN did GaV₄S₈ in our tests, though most such metals had no gap in HSE06 either.", "r²SCAN can give a metal moments that are too large, or that the real one lacks, and can choose the wrong order.", "r²SCAN's large moments on Cr made several metals' volumes over 5% too large in our tests."], "caution": "The crystal's structure or ground state is in some doubt; see the notes after the results.", "structure": {"cell": {"a": 10.573}, "sites": [["Zn", "4a", 0, 0, 0], ["Cr", "4c", 0.25, 0.25, 0.25], ["Cr", "16e", 0.625, 0.625, 0.625], ["Se", "16e", 0.3847, 0.3847, 0.3847], ["Se", "16e", 0.8656, 0.8656, 0.8656]], "relaxed_in": "r²SCAN", "starting_structure": "a calculated one from the Alexandria database"}, "values": {"mean_charges_e": {"Zn": 0.84, "Cr": 1.23, "Se": -0.87}, "charges_of_unlike_sites_e": {"Cr1": 1.09, "Cr2": 1.26}, "mean_basin_volumes_Å3": {"Zn": 15.1, "Cr": 11.7, "Se": 27.8}}, "ground_state": {"method": "r²SCAN", "program": "our DFT code", "energy_above_hull_meV_per_atom": 27, "magnetic_order": "ferromagnetic"}, "notes_on_the_results": {"notes": ["The remaining notes are on the crystal's structure and ground state.", "The gap depends on the magnetic order: on the k-points of the final runs in r²SCAN, an order with opposed spins at +19.4 meV per Cr has a gap of about 0.4 eV, where the given order has none.", "The Cr ions lie on a symmetry axis and, by a rough count from the net moment, may have their d level partly filled, and no run started from a Jahn–Teller distortion that alternates from ion to ion. So r²SCAN could have missed a gap that needs such a distortion, or an order of the orbitals or charges.", "The ground state's Fermi level lies about 0.4 eV below a gap of about 0.3 eV, with 1 hole between them for every 14 atoms."]}, "run_times": {"this_property": ["Our DFT code, r²SCAN single point with Bader charges (14 atoms, 7×7×7 k-mesh, spin-polarised): 36 s on 16 vCPUs (AMD EPYC)."]}}